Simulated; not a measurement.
{"formula": "NiPd6Pt2", "space_group": "C2/m", "property": "relaxed structure and formation energy", "method": {"name": "r²SCAN", "program": "dft", "known_error": "On magnetic metals in our tests, it missed measured formation enthalpies by 0.08 eV per atom and volumes by 2% on average. Its competing phases and elements may have used any of our builds. Put on one zero, their energies agreed within 0.13 meV per atom in nine of ten, but about one magnetic run in fifty ended in another state."}, "notes": ["A learned potential took the relaxation's first steps, and DFT finished it. No distortion of lower symmetry was looked for, except any that an order of spins or orbitals brings, so the crystal may be unstable against one.", "The values with spin–orbit coupling rest on a further run, with no atom moved and the spins started along c. All the others leave it out.", "The hull is built from a list of measured and predicted phases of these elements, in the same method. Most of those were relaxed by a learned potential and then loosely by DFT, which in a few left the potential's cell as it was.", "In our tests the cohesive energies of 22 transition metals missed by 0.4 eV per atom on average, and a compound carries its elements' errors in proportion.", "The states at the Fermi level are averaged over about 0.1 eV.", "A label such as Pd1 counts that element's sites, in the structure's order.", "The formation energy is relative to ferromagnetic fcc Ni, fcc Pd (ferromagnetic in r²SCAN, unlike the real metal; the moments lower that metal by about 10 meV per Pd atom) and fcc Pt.", "Our list of phases has no other structure of this formula, so none was compared.", "r²SCAN can give a metal moments that are too large, or that the real one lacks, and can choose the wrong order."], "values": {"formation_energy_eV_per_atom": -0.013, "energy_above_hull_meV_per_atom": 40, "cohesive_energy_eV_per_atom": 4.53, "band_gap_eV": 0.0, "states_at_fermi_level_per_eV_per_atom": 1.22, "unenhanced_sommerfeld_coefficient_mJ_per_K2_per_mol_of_atoms": 2.87, "density_g_per_cm3": 13.69, "volume_Å3_per_atom": 14.65, "magnetic_order": "ferromagnetic", "kind_of_order_is_decided_in_this_method": true, "net_moment_μB_per_formula_unit": 3.41, "formation_energy_with_spin_orbit_eV_per_atom": -0.014, "band_gap_with_spin_orbit_eV": 0.0, "states_at_fermi_level_with_spin_orbit_per_eV_per_atom": 1.24, "dimensions_of_bonding": 3, "is_polar": false, "nearest_neighbours_Å": {"Ni–Pd": 2.69, "Pd–Pd": 2.69, "Pt–Pt": 2.73}, "neighbours": {"Ni": "12 Pd at 2.69 to 2.76 Å [cuboctahedron]", "Pd1": "1 Ni at 2.71 Å, 6 Pd at 2.73 to 2.82 Å and 5 Pt (2 at 2.76, 1 at 2.77 and 2 at 2.78 Å) [cuboctahedron]", "Pd2": "3 Ni (1 at 2.69 and 2 at 2.76 Å), 8 Pd at 2.69 to 2.75 Å and 1 Pt at 2.78 Å [cuboctahedron]", "Pd3": "7 Pd at 2.69 to 2.77 Å, 2 Ni at 2.70 Å and 3 Pt (1 at 2.78 and 2 at 2.81 Å) [cuboctahedron]", "Pt": "3 Pt (2 at 2.73 and 1 at 2.74 Å) and 9 Pd at 2.76 to 2.81 Å [cuboctahedron]"}, "shortest_distances_of_other_pairs_Å": {"Ni–Ni": 3.9, "Ni–Pt": 3.9}, "lowest_mixture_of_other_formulas": [{"formula": "NiPd2Pt2", "space_group": "I4/mmm", "share_of_atoms": 0.556, "formation_energy_eV_per_atom": -0.096, "structure_is_by_analogy": true}, {"formula": "Pd", "share_of_atoms": 0.444}], "energy_above_that_mixture_meV_per_atom": 40}, "structure": {"cell": {"a": 8.639, "b": 3.898, "c": 8.242, "beta": 108.14}, "sites": [["Ni", "2a", 0, 0, 0], ["Pd", "4i", 0.0039, 0, 0.6725], ["Pd", "4i", 0.3273, 0, 0.1072], ["Pd", "4i", 0.3413, 0, 0.7858], ["Pt", "4i", 0.333, 0, 0.4459]], "relaxed_in": "r²SCAN", "before_relaxation": {"source": "a calculated one from the Alexandria database", "space_group": "C2/m", "cell": {"a": 8.754, "b": 3.923, "c": 8.311, "beta": 108.16}, "sites": [["Ni", "2a", 0, 0, 0], ["Pd", "4i", 0.0031, 0, 0.6718], ["Pd", "4i", 0.3309, 0, 0.1073], ["Pd", "4i", 0.3395, 0, 0.7848], ["Pt", "4i", 0.3328, 0, 0.4451]]}}, "run_times": {"relaxation_and_ground_state": ["The learned potential PET-OMat, first guess at the structure, which DFT may not use (9 atoms): 13 s on 4 vCPUs (Intel Xeon).", "r²SCAN single point, 2 runs (9 atoms): 17 s (320 k-points, light settings) and 19 s (72 k-points, spin-polarised) on 4 vCPUs (AMD EPYC).", "r²SCAN single point, 15 runs (spin-polarised): from 13 s (9 atoms, 320 k-points, light settings) to 7.3 min (36 atoms, 120 k-points, light settings) on 16 vCPUs (AMD EPYC), summing to 18 min.", "r²SCAN relaxation, 4 runs (spin-polarised, 4 steps): from 30 s (9 atoms, 288 k-points) to 76 s (36 atoms, 80 k-points) on 16 vCPUs (AMD EPYC), summing to 2.9 min.", "r²SCAN single point with band energies (9 atoms, 784 k-points, bands at 467 k-points, spin-polarised): 55 s on 16 vCPUs (AMD EPYC).", "r²SCAN single point with density of states (9 atoms, 144 k-points, 1,152-point k-mesh for the density of states, spin-polarised): 28 s on 16 vCPUs (AMD EPYC).", "r²SCAN+SOC single point with density of states (9 atoms, 144 k-points, 1,152-point k-mesh for the density of states): 64 s on 16 vCPUs (AMD EPYC).", "Together these used 6.3 vCPU-hours."]}}